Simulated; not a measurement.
{"material": "amorphous Sc₂Si₂O₇ on GaAs", "family": "amorphous insulators on silicon, germanium and other cubic channels", "design": {"channel": "GaAs", "host": "Si", "guest": "Sc", "share": 0.5, "nitrogen": 0}, "what": "one periodic stack of amorphous Sc₂Si₂O₇ and GaAs(001), with two interfaces", "formula": "Ga48Sc26As40O103Si26", "method": "A stack is periodic, with two abrupt interfaces on GaAs(001), and has no native oxide, interlayer, hydrogen or fixed charge. Both of the channel's faces end in Ga. The insulator has just enough extra anions to take the electrons of the faces' cut bonds. The insulator was melted and quenched between the faces by the learned potential PET-MAD, with every mass set to 25 u, under restraints that keep the channel whole, its back bonds free of anions, the anions apart and the film unpolarised. Then r²SCAN relaxed it for up to about eight steps at one k-point, with the channel's inner planes held, and lined up the two sides by the potentials at their atoms. The insulator's edges are medians over 6 cells of the glass alone, which PET-MAD quenched and r²SCAN relaxed. They are from PBE0 with 1/ε∞ of exact exchange, in one snapshot of PET-MAD's zero-point and 300 K vibrations. The channel's edges are HSE06's at r²SCAN's lattice, with the valence edge raised as spin–orbit coupling raises r²SCAN's. The code is our DFT code, but for the channel's lattice and spin–orbit shift and the glass's ε∞, which are VASP's.", "check_against_measurements": {"summary": "This method failed its check, against internal photoemission from one group on 12 channels and photoemission from seven groups on silicon. Between channels, a change in the insulator's conduction edge over the channel's valence edge was 0.68 eV off (root mean square), where 0.5 was allowed and predicting no change gives 0.70. A change of insulator was 0.69 eV off for electrons, against 0.64, and 0.87 for holes, against 0.92. Without silica, both were about twice as far off as predicting no change. Against internal photoemission, the conduction edges of insulators other than silica lay 0.5 eV too low on silicon, on average, and 0.5 eV too high on germanium. Barriers for holes were 0.7 eV too high on average, and Al₂O₃'s and HfO₂'s on silicon 0.9 to 2.3 eV too high. Nine of the alloy channels weren't compared, SiGe among them. The channel's gap, which the barrier for electrons subtracts, is unchecked, as are the density, the permittivity and the bonds.", "properties": {}}, "caveats": ["The potential feels no long-range field, and it sets where the ions near the interface end up, and so the interface's dipole. Melting eight pairs again in r²SCAN moved their mean barriers by up to 0.7 eV, and the standard errors leave that out.", "A stack has a gap if r²SCAN gives it over 0.3 eV at its one k-point. The others are averaged in, and the mean is unsound if they are the majority.", "By our own rule, a cell is partly crystallised if its cations' strongest Bragg peak is over half a perfect crystal's. Glassy ones have 0.15 to 0.4 of it, and some lie between.", "The hybrid's gaps of these glasses can miss those of real films by about 2 eV either way. Silica's is 9.9 eV against a measured 8.9 (Afanas'ev and Stesmans, 2000)."], "this_stack": {"electron_barrier_ev": 2.47, "hole_barrier_ev": 3.76, "r2scan_gap_at_one_k_point_ev": 1.733}, "mean_of_all_stacks": {"electron_barrier_ev": 2.485, "hole_barrier_ev": 3.744, "percent_with_a_gap": 100.0}, "partly_crystallised": false, "strongest_bragg_peak_of_the_cations": 0.185, "mean_atom_of_the_channel_faces": {"bonds_to_insulator_anions": 1.938, "bonds_to_insulator_cations": 0.0, "bonds_along_the_face": 0.0, "share_with_under_four_bonds": 0.125}, "largest_force_left_ev_angstrom": 0.078, "quench_ps": 13.8, "structure_from_learned_potential": {"lattice_angstrom": [[11.336, 0.0, 0.0], [0.0, 11.336, 0.0], [0.0, 0.0, 32.781]], "sites_fractional": [["Ga", 0.007, 0.0075, 0.4225], ["Ga", 0.2866, 0.2597, 0.4365], ["Ga", 0.0194, 0.5225, 0.4304], ["Ga", 0.2665, 0.7221, 0.4323], ["Ga", 0.477, 0.9862, 0.4274], ["Ga", 0.8075, 0.2849, 0.4433], ["Ga", 0.5345, 0.5375, 0.442], ["Ga", 0.7311, 0.7516, 0.4371], ["As", 0.1362, 0.3739, 0.3934], ["As", 0.3755, 0.1297, 0.3869], ["As", 0.1349, 0.866, 0.3912], ["As", 0.3894, 0.6088, 0.3873], ["As", 0.6441, 0.3843, 0.3999], ["As", 0.8785, 0.1412, 0.3882], ["As", 0.6345, 0.8867, 0.3891], ["As", 0.8728, 0.6358, 0.3924], ["Ga", 0.0094, 0.2569, 0.3457], ["Ga", 0.2486, 0.999, 0.3457], ["Ga", 0.0004, 0.7539, 0.347], ["Ga", 0.2528, 0.4976, 0.3462], ["Ga", 0.5114, 0.2592, 0.3491], ["Ga", 0.7546, 0.008, 0.3453], ["Ga", 0.5045, 0.7523, 0.3475], ["Ga", 0.754, 0.5026, 0.3486], ["As", 0.125, 0.125, 0.3026], ["As", 0.375, 0.375, 0.3026], ["As", 0.125, 0.625, 0.3026], ["As", 0.375, 0.875, 0.3026], ["As", 0.625, 0.125, 0.3026], ["As", 0.875, 0.375, 0.3026], ["As", 0.625, 0.625, 0.3026], ["As", 0.875, 0.875, 0.3026], ["Ga", 0.0, 0.0, 0.2594], ["Ga", 0.25, 0.25, 0.2594], ["Ga", 0.0, 0.5, 0.2594], ["Ga", 0.25, 0.75, 0.2594], ["Ga", 0.5, 0.0, 0.2594], ["Ga", 0.75, 0.25, 0.2594], ["Ga", 0.5, 0.5, 0.2594], ["Ga", 0.75, 0.75, 0.2594], ["As", 0.125, 0.375, 0.2161], ["As", 0.375, 0.125, 0.2161], ["As", 0.125, 0.875, 0.2161], ["As", 0.375, 0.625, 0.2161], ["As", 0.625, 0.375, 0.2161], ["As", 0.875, 0.125, 0.2161], ["As", 0.625, 0.875, 0.2161], ["As", 0.875, 0.625, 0.2161], ["Ga", 0.0, 0.25, 0.1729], ["Ga", 0.25, 0.0, 0.1729], ["Ga", 0.0, 0.75, 0.1729], ["Ga", 0.25, 0.5, 0.1729], ["Ga", 0.5, 0.25, 0.1729], ["Ga", 0.75, 0.0, 0.1729], ["Ga", 0.5, 0.75, 0.1729], ["Ga", 0.75, 0.5, 0.1729], ["As", 0.125, 0.125, 0.1297], ["As", 0.375, 0.375, 0.1297], ["As", 0.125, 0.625, 0.1297], ["As", 0.375, 0.875, 0.1297], ["As", 0.625, 0.125, 0.1297], ["As", 0.875, 0.375, 0.1297], ["As", 0.625, 0.625, 0.1297], ["As", 0.875, 0.875, 0.1297], ["Ga", 0.001, 0.0019, 0.0844], ["Ga", 0.249, 0.2507, 0.0846], ["Ga", 0.999, 0.5028, 0.0861], ["Ga", 0.2503, 0.7512, 0.0888], ["Ga", 0.4951, 0.0002, 0.0865], ["Ga", 0.7497, 0.2542, 0.0857], ["Ga", 0.4991, 0.5017, 0.0847], ["Ga", 0.7519, 0.75, 0.0868], ["As", 0.1262, 0.3863, 0.0416], ["As", 0.3638, 0.1126, 0.0424], ["As", 0.1338, 0.8729, 0.0448], ["As", 0.3725, 0.636, 0.0436], ["As", 0.626, 0.3773, 0.0404], ["As", 0.8786, 0.1373, 0.0387], ["As", 0.6258, 0.8745, 0.0437], ["As", 0.877, 0.6323, 0.0425], ["Ga", 0.9818, 0.2931, 0.9966], ["Ga", 0.2669, 0.9613, 0.9936], ["Ga", 0.019, 0.7461, 0.0008], ["Ga", 0.2267, 0.5389, 0.0001], ["Ga", 0.5046, 0.2273, 0.0047], ["Ga", 0.7095, 0.0403, 0.0083], ["Ga", 0.483, 0.7735, 0.9998], ["Ga", 0.7654, 0.4982, 0.9991], ["Sc", 0.1576, 0.4178, 0.6909], ["O", 0.337, 0.8912, 0.5249], ["Si", 0.0135, 0.8538, 0.6488], ["O", 0.6863, 0.6905, 0.6163], ["O", 0.4227, 0.2728, 0.7528], ["Sc", 0.2914, 0.7834, 0.7575], ["O", 0.99, 0.9923, 0.8984], ["O", 0.8498, 0.7647, 0.5672], ["Sc", 0.4904, 0.0074, 0.9233], ["Si", 0.2151, 0.6602, 0.6643], ["O", 0.5858, 0.6914, 0.4535], ["Si", 0.1048, 0.3076, 0.9117], ["O", 0.3919, 0.3105, 0.6191], ["Sc", 0.4864, 0.9443, 0.8294], ["Si", 0.8592, 0.3969, 0.6835], ["O", 0.5947, 0.4712, 0.7404], ["O", 0.3378, 0.6771, 0.484], ["O", 0.6562, 0.6724, 0.5379], ["Sc", 0.7253, 0.8854, 0.8657], ["O", 0.2206, 0.9694, 0.7495], ["O", 0.7905, 0.7967, 0.4868], ["O", 0.589, 0.6201, 0.8876], ["O", 0.8734, 0.8058, 0.6509], ["O", 0.8185, 0.183, 0.4865], ["O", 0.0215, 0.2256, 0.5255], ["Sc", 0.9684, 0.2947, 0.589], ["Si", 0.6158, 0.4422, 0.7887], ["O", 0.4388, 0.8089, 0.7266], ["O", 0.5293, 0.4939, 0.4959], ["Si", 0.1394, 0.0403, 0.7815], ["O", 0.2506, 0.2953, 0.9087], ["O", 0.5478, 0.1421, 0.6013], ["O", 0.6051, 0.0015, 0.8793], ["O", 0.0926, 0.7499, 0.7763], ["Si", 0.4025, 0.8017, 0.6173], ["O", 0.2968, 0.5242, 0.9502], ["O", 0.5512, 0.0866, 0.7924], ["O", 0.485, 0.7634, 0.5791], ["Sc", 0.8246, 0.9268, 0.7066], ["O", 0.7813, 0.0741, 0.6651], ["Sc", 0.3585, 0.4589, 0.7568], ["O", 0.5489, 0.4357, 0.6662], ["O", 0.7894, 0.2884, 0.7066], ["O", 0.098, 0.1569, 0.7547], ["O", 0.3158, 0.1289, 0.6721], ["O", 0.4127, 0.1607, 0.9211], ["O", 0.6574, 0.8834, 0.6978], ["Sc", 0.1282, 0.5793, 0.7922], ["Si", 0.8606, 0.4034, 0.8217], ["Si", 0.9778, 0.8305, 0.7863], ["O", 0.3026, 0.6062, 0.7877], ["Si", 0.9357, 0.1251, 0.5061], ["O", 0.39, 0.2137, 0.8298], ["Sc", 0.7338, 0.1391, 0.7982], ["O", 0.0699, 0.4688, 0.5154], ["Si", 0.0329, 0.0162, 0.5752], ["O", 0.9816, 0.4606, 0.8028], ["Sc", 0.4594, 0.7991, 0.4888], ["Sc", 0.0222, 0.3248, 0.7632], ["O", 0.8773, 0.4018, 0.9742], ["O", 0.8725, 0.2685, 0.8011], ["Si", 0.0597, 0.9075, 0.9294], ["O", 0.1726, 0.0756, 0.8274], ["O", 0.34, 0.4145, 0.6964], ["O", 0.5974, 0.8083, 0.8341], ["O", 0.0608, 0.2353, 0.8722], ["Si", 0.6564, 0.6756, 0.927], ["O", 0.9067, 0.4148, 0.4646], ["O", 0.0948, 0.7896, 0.8998], ["O", 0.0075, 0.0396, 0.4753], ["O", 0.4081, 0.8966, 0.9724], ["O", 0.119, 0.6428, 0.974], ["Sc", 0.4533, 0.6713, 0.8335], ["O", 0.7481, 0.4747, 0.8021], ["O", 0.7094, 0.8044, 0.9203], ["Si", 0.4328, 0.3949, 0.5053], ["O", 0.3306, 0.1514, 0.5687], ["Sc", 0.1848, 0.6053, 0.9112], ["O", 0.9726, 0.8587, 0.9646], ["O", 0.911, 0.6497, 0.8955], ["O", 0.0163, 0.97, 0.793], ["O", 0.1307, 0.624, 0.4542], ["O", 0.8756, 0.8298, 0.7532], ["O", 0.06, 0.2415, 0.9524], ["O", 0.1979, 0.529, 0.6453], ["Si", 0.0044, 0.7169, 0.868], ["O", 0.7686, 0.509, 0.6873], ["O", 0.743, 0.5729, 0.9479], ["O", 0.2925, 0.8799, 0.6021], ["O", 0.5126, 0.5433, 0.592], ["O", 0.4812, 0.2987, 0.5398], ["O", 0.7117, 0.9188, 0.6059], ["O", 0.3052, 0.444, 0.5229], ["Si", 0.7819, 0.7978, 0.6095], ["Si", 0.5431, 0.7984, 0.6946], ["Si", 0.7933, 0.7086, 0.5255], ["O", 0.0736, 0.449, 0.9128], ["Si", 0.6273, 0.5213, 0.6945], ["O", 0.4902, 0.8636, 0.6507], ["O", 0.8132, 0.0386, 0.8367], ["O", 0.0254, 0.9542, 0.6839], ["Sc", 0.1614, 0.0869, 0.6985], ["O", 0.1767, 0.4204, 0.7578], ["O", 0.1483, 0.9771, 0.5479], ["Si", 0.4831, 0.214, 0.7933], ["O", 0.3758, 0.9817, 0.8762], ["O", 0.3959, 0.3193, 0.9783], ["Si", 0.4505, 0.2272, 0.5817], ["O", 0.3421, 0.6319, 0.8807], ["O", 0.8716, 0.5952, 0.5125], ["O", 0.1421, 0.3356, 0.5867], ["O", 0.1788, 0.9701, 0.9467], ["O", 0.9003, 0.3625, 0.639], ["Sc", 0.984, 0.088, 0.851], ["O", 0.5813, 0.6582, 0.6915], ["O", 0.2305, 0.6544, 0.7127], ["O", 0.1106, 0.751, 0.6525], ["O", 0.5002, 0.505, 0.8069], ["O", 0.7714, 0.084, 0.7415], ["O", 0.5436, 0.6737, 0.9605], ["Si", 0.385, 0.2993, 0.9297], ["O", 0.38, 0.8547, 0.4382], ["Sc", 0.3442, 0.0657, 0.5124], ["O", 0.243, 0.1912, 0.486], ["O", 0.3461, 0.6874, 0.6416], ["O", 0.3755, 0.8174, 0.8096], ["O", 0.6072, 0.2972, 0.7989], ["Sc", 0.2206, 0.2106, 0.6198], ["O", 0.409, 0.3414, 0.4596], ["Si", 0.5877, 0.6575, 0.5812], ["O", 0.9333, 0.7938, 0.8334], ["Sc", 0.436, 0.2556, 0.6881], ["Sc", 0.4493, 0.5509, 0.9193], ["Sc", 0.2017, 0.5988, 0.5117], ["O", 0.5974, 0.1103, 0.9769], ["O", 0.9161, 0.0448, 0.5481], ["O", 0.4875, 0.0123, 0.4829], ["Sc", 0.6191, 0.0228, 0.6391], ["O", 0.8726, 0.3905, 0.5507], ["O", 0.0171, 0.9015, 0.6031], ["Si", 0.731, 0.16, 0.7007], ["Si", 0.2313, 0.8601, 0.5563], ["Sc", 0.8915, 0.4892, 0.9164], ["O", 0.8449, 0.3972, 0.8698], ["O", 0.1023, 0.6247, 0.8509], ["Sc", 0.4058, 0.4875, 0.6349], ["O", 0.4688, 0.3861, 0.9053], ["O", 0.0643, 0.1256, 0.605], ["O", 0.9763, 0.4176, 0.7129], ["O", 0.1323, 0.2533, 0.6745], ["Si", 0.9243, 0.4622, 0.5132], ["Sc", 0.1706, 0.3176, 0.5269], ["O", 0.1788, 0.7312, 0.5508], ["O", 0.5904, 0.164, 0.691], ["Sc", 0.2924, 0.1327, 0.8698]]}, "structure_after_r2scan": {"lattice_angstrom": [[11.336, 0.0, 0.0], [0.0, 11.336, 0.0], [0.0, 0.0, 32.781]], "sites_fractional": [["Ga", 0.0031, 0.003, 0.42], ["Ga", 0.2773, 0.2502, 0.4344], ["Ga", 0.011, 0.5129, 0.4286], ["Ga", 0.2586, 0.714, 0.4302], ["Ga", 0.4669, 0.9796, 0.4272], ["Ga", 0.8018, 0.2723, 0.4422], ["Ga", 0.5262, 0.525, 0.4409], ["Ga", 0.7234, 0.7427, 0.4368], ["As", 0.1321, 0.3692, 0.3922], ["As", 0.3713, 0.1234, 0.3852], ["As", 0.13, 0.8613, 0.39], ["As", 0.3863, 0.6038, 0.3861], ["As", 0.6398, 0.3757, 0.3995], ["As", 0.8748, 0.1372, 0.3865], ["As", 0.6293, 0.8834, 0.3902], ["As", 0.8661, 0.63, 0.3919], ["Ga", 0.0071, 0.2547, 0.345], ["Ga", 0.245, 0.9954, 0.345], ["Ga", 0.9949, 0.7483, 0.3466], ["Ga", 0.2491, 0.4945, 0.3455], ["Ga", 0.5083, 0.256, 0.3491], ["Ga", 0.7499, 0.0027, 0.3453], ["Ga", 0.5018, 0.75, 0.3475], ["Ga", 0.749, 0.4969, 0.3484], ["As", 0.125, 0.125, 0.3026], ["As", 0.375, 0.375, 0.3026], ["As", 0.125, 0.625, 0.3026], ["As", 0.375, 0.875, 0.3026], ["As", 0.625, 0.125, 0.3026], ["As", 0.875, 0.375, 0.3026], ["As", 0.625, 0.625, 0.3026], ["As", 0.875, 0.875, 0.3026], ["Ga", 0.0, 0.0, 0.2594], ["Ga", 0.25, 0.25, 0.2594], ["Ga", 0.0, 0.5, 0.2594], ["Ga", 0.25, 0.75, 0.2594], ["Ga", 0.5, 0.0, 0.2594], ["Ga", 0.75, 0.25, 0.2594], ["Ga", 0.5, 0.5, 0.2594], ["Ga", 0.75, 0.75, 0.2594], ["As", 0.125, 0.375, 0.2161], ["As", 0.375, 0.125, 0.2161], ["As", 0.125, 0.875, 0.2161], ["As", 0.375, 0.625, 0.2161], ["As", 0.625, 0.375, 0.2161], ["As", 0.875, 0.125, 0.2161], ["As", 0.625, 0.875, 0.2161], ["As", 0.875, 0.625, 0.2161], ["Ga", 0.0, 0.25, 0.1729], ["Ga", 0.25, 0.0, 0.1729], ["Ga", 0.0, 0.75, 0.1729], ["Ga", 0.25, 0.5, 0.1729], ["Ga", 0.5, 0.25, 0.1729], ["Ga", 0.75, 0.0, 0.1729], ["Ga", 0.5, 0.75, 0.1729], ["Ga", 0.75, 0.5, 0.1729], ["As", 0.125, 0.125, 0.1297], ["As", 0.375, 0.375, 0.1297], ["As", 0.125, 0.625, 0.1297], ["As", 0.375, 0.875, 0.1297], ["As", 0.625, 0.125, 0.1297], ["As", 0.875, 0.375, 0.1297], ["As", 0.625, 0.625, 0.1297], ["As", 0.875, 0.875, 0.1297], ["Ga", 0.9986, 0.0028, 0.0845], ["Ga", 0.2477, 0.2503, 0.0844], ["Ga", 0.9979, 0.5029, 0.0863], ["Ga", 0.249, 0.752, 0.0886], ["Ga", 0.4928, 0.0019, 0.0864], ["Ga", 0.7481, 0.254, 0.0857], ["Ga", 0.4972, 0.5018, 0.0849], ["Ga", 0.7497, 0.7513, 0.0867], ["As", 0.1209, 0.3827, 0.0414], ["As", 0.3567, 0.1089, 0.0415], ["As", 0.1273, 0.8711, 0.0444], ["As", 0.3668, 0.6326, 0.0433], ["As", 0.6199, 0.3734, 0.0406], ["As", 0.8726, 0.1343, 0.0383], ["As", 0.6203, 0.8739, 0.0433], ["As", 0.8722, 0.6293, 0.0428], ["Ga", 0.9738, 0.2896, 0.9969], ["Ga", 0.254, 0.9589, 0.9915], ["Ga", 0.0113, 0.7419, 0.0009], ["Ga", 0.2179, 0.5355, 0.0002], ["Ga", 0.4984, 0.2239, 0.0042], ["Ga", 0.703, 0.0382, 0.007], ["Ga", 0.4727, 0.7754, 0.0009], ["Ga", 0.7584, 0.4945, 0.0005], ["Sc", 0.1073, 0.39, 0.6836], ["O", 0.3315, 0.8705, 0.5232], ["Si", 0.0022, 0.8427, 0.6497], ["O", 0.681, 0.6667, 0.6157], ["O", 0.4018, 0.2696, 0.7494], ["Sc", 0.2838, 0.7664, 0.7602], ["O", 0.9657, 0.9832, 0.8981], ["O", 0.8443, 0.746, 0.5668], ["Sc", 0.4781, 0.0059, 0.9235], ["Si", 0.1915, 0.6389, 0.6644], ["O", 0.5787, 0.6792, 0.4522], ["Si", 0.0928, 0.3007, 0.9116], ["O", 0.3853, 0.2833, 0.6161], ["Sc", 0.4725, 0.9419, 0.8297], ["Si", 0.8289, 0.3689, 0.6827], ["O", 0.5757, 0.4708, 0.7435], ["O", 0.3326, 0.6581, 0.4806], ["O", 0.6549, 0.6461, 0.5376], ["Sc", 0.715, 0.8869, 0.8679], ["O", 0.208, 0.9501, 0.7508], ["O", 0.78, 0.7824, 0.4874], ["O", 0.5791, 0.6222, 0.8903], ["O", 0.865, 0.7873, 0.6495], ["O", 0.8128, 0.1674, 0.4847], ["O", 0.0121, 0.2091, 0.526], ["Sc", 0.957, 0.2793, 0.588], ["Si", 0.6018, 0.4416, 0.7916], ["O", 0.4309, 0.786, 0.7283], ["O", 0.5211, 0.4788, 0.4946], ["Si", 0.1257, 0.0218, 0.7822], ["O", 0.2383, 0.2913, 0.9089], ["O", 0.5235, 0.1051, 0.5951], ["O", 0.5917, 0.0016, 0.8789], ["O", 0.0734, 0.731, 0.774], ["Si", 0.3835, 0.7607, 0.6146], ["O", 0.2839, 0.513, 0.9499], ["O", 0.5285, 0.0863, 0.7913], ["O", 0.473, 0.7242, 0.578], ["Sc", 0.8038, 0.9064, 0.7056], ["O", 0.7534, 0.0477, 0.6635], ["Sc", 0.3136, 0.4681, 0.7412], ["O", 0.5241, 0.4009, 0.6721], ["O", 0.7446, 0.265, 0.7011], ["O", 0.0879, 0.1409, 0.7557], ["O", 0.2924, 0.1097, 0.6706], ["O", 0.3999, 0.1581, 0.9194], ["O", 0.6409, 0.8505, 0.6932], ["Sc", 0.1086, 0.5646, 0.7938], ["Si", 0.8471, 0.3862, 0.8229], ["Si", 0.9605, 0.8146, 0.785], ["O", 0.2782, 0.5868, 0.7848], ["Si", 0.9293, 0.1093, 0.5047], ["O", 0.3613, 0.2083, 0.8268], ["Sc", 0.7122, 0.129, 0.7973], ["O", 0.0656, 0.4485, 0.5122], ["Si", 0.0248, 0.9941, 0.5727], ["O", 0.9724, 0.4385, 0.8053], ["Sc", 0.451, 0.7783, 0.487], ["Sc", 0.0083, 0.3056, 0.7647], ["O", 0.8684, 0.3978, 0.9748], ["O", 0.856, 0.2515, 0.8016], ["Si", 0.0426, 0.9033, 0.9291], ["O", 0.1539, 0.0547, 0.8286], ["O", 0.2954, 0.3889, 0.6831], ["O", 0.5907, 0.8099, 0.8353], ["O", 0.0554, 0.2229, 0.872], ["Si", 0.6471, 0.6752, 0.93], ["O", 0.8985, 0.4025, 0.4626], ["O", 0.0771, 0.7855, 0.8996], ["O", 0.0057, 0.0301, 0.473], ["O", 0.3964, 0.8947, 0.9714], ["O", 0.1127, 0.6407, 0.9735], ["Sc", 0.4627, 0.6723, 0.84], ["O", 0.741, 0.4586, 0.8006], ["O", 0.6989, 0.8044, 0.9227], ["Si", 0.426, 0.3774, 0.5033], ["O", 0.3067, 0.1435, 0.5634], ["Sc", 0.1762, 0.6008, 0.9114], ["O", 0.9601, 0.8547, 0.9654], ["O", 0.8953, 0.6401, 0.895], ["O", 0.9995, 0.954, 0.7904], ["O", 0.1238, 0.614, 0.4513], ["O", 0.8565, 0.8122, 0.7524], ["O", 0.047, 0.2345, 0.952], ["O", 0.1149, 0.5303, 0.649], ["Si", 0.9896, 0.7089, 0.8686], ["O", 0.7441, 0.4857, 0.6856], ["O", 0.7325, 0.5696, 0.9494], ["O", 0.2818, 0.8486, 0.5992], ["O", 0.52, 0.5087, 0.5925], ["O", 0.4736, 0.2794, 0.5373], ["O", 0.6961, 0.8929, 0.604], ["O", 0.2983, 0.4251, 0.5213], ["Si", 0.7729, 0.7761, 0.6087], ["Si", 0.5239, 0.7693, 0.693], ["Si", 0.789, 0.6908, 0.5248], ["O", 0.0585, 0.441, 0.9117], ["Si", 0.605, 0.4971, 0.696], ["O", 0.4632, 0.8251, 0.6495], ["O", 0.7975, 0.03, 0.8346], ["O", 0.9982, 0.9465, 0.6838], ["Sc", 0.1394, 0.0686, 0.6986], ["O", 0.1469, 0.4126, 0.7494], ["O", 0.1403, 0.9544, 0.5452], ["Si", 0.4583, 0.2144, 0.7915], ["O", 0.3631, 0.9786, 0.8758], ["O", 0.3934, 0.3176, 0.9767], ["Si", 0.4356, 0.2025, 0.5773], ["O", 0.3347, 0.631, 0.8838], ["O", 0.8725, 0.5829, 0.5099], ["O", 0.1294, 0.3229, 0.5886], ["O", 0.1633, 0.9676, 0.9445], ["O", 0.8864, 0.3423, 0.6395], ["Sc", 0.9684, 0.0789, 0.8504], ["O", 0.5507, 0.6276, 0.6858], ["O", 0.2458, 0.6243, 0.7096], ["O", 0.1127, 0.7585, 0.6609], ["O", 0.5094, 0.5206, 0.8147], ["O", 0.7418, 0.064, 0.7402], ["O", 0.5338, 0.6716, 0.9627], ["Si", 0.3745, 0.2967, 0.9286], ["O", 0.373, 0.8453, 0.4377], ["Sc", 0.3191, 0.0472, 0.5088], ["O", 0.2267, 0.1814, 0.4825], ["O", 0.3157, 0.6429, 0.634], ["O", 0.3687, 0.8052, 0.8104], ["O", 0.5809, 0.2967, 0.7992], ["Sc", 0.2062, 0.1904, 0.6194], ["O", 0.4021, 0.3283, 0.4571], ["Si", 0.5856, 0.6282, 0.5806], ["O", 0.9194, 0.7812, 0.8326], ["Sc", 0.4123, 0.2344, 0.6874], ["Sc", 0.4393, 0.5454, 0.9221], ["Sc", 0.195, 0.5787, 0.5078], ["O", 0.5897, 0.1066, 0.9757], ["O", 0.9097, 0.0201, 0.5445], ["O", 0.4662, 0.0198, 0.4813], ["Sc", 0.5953, 0.9929, 0.6358], ["O", 0.8672, 0.3787, 0.5492], ["O", 0.014, 0.8833, 0.6031], ["Si", 0.6975, 0.132, 0.6984], ["Si", 0.2233, 0.8367, 0.5531], ["Sc", 0.8772, 0.4802, 0.9169], ["O", 0.8296, 0.382, 0.8709], ["O", 0.09, 0.6189, 0.8516], ["Sc", 0.4031, 0.456, 0.6321], ["O", 0.4552, 0.384, 0.9029], ["O", 0.0539, 0.107, 0.6007], ["O", 0.9396, 0.3794, 0.7149], ["O", 0.0992, 0.2204, 0.6711], ["Si", 0.9201, 0.4476, 0.5113], ["Sc", 0.165, 0.2975, 0.5276], ["O", 0.1671, 0.7103, 0.5461], ["O", 0.5577, 0.1271, 0.6874], ["Sc", 0.2726, 0.1278, 0.8702]]}, "definitions": "The barrier for holes is the channel's valence edge less the insulator's, and that for electrons is the insulator's conduction edge less the channel's. By our own rule, the glass's valence edge passes over one filled level for every 20 anions, which in oxides usually puts it 0.2 to 0.7 eV under the highest, and with nitrogen can put it further. Its conduction edge passes over up to as many empty levels that are spread over fewer than ten atoms.", "run_times": ["r²SCAN and HSE06 on the channel's crystal in our DFT code (8 atoms): 46 s on 16 vCPUs (Intel Xeon).", "melt, quench and vibrations of the glass with PET-MAD, 6 runs (110 atoms): 1,724 to 2,504 s each on 4 vCPUs (AMD EPYC).", "r²SCAN relaxation of the glass in our DFT code, 6 runs (110 atoms): 144 to 370 s each on 16 vCPUs (AMD EPYC, Intel Xeon).", "levels of the glass in our DFT code, once with HSE06 and twice with dielectric-dependent PBE0, 6 runs (110 atoms): 204 to 1,012 s each on 16 vCPUs (AMD EPYC).", "melt and quench of the insulator on the channel with PET-MAD, 10 runs (243 atoms): 618 to 1,673 s each on 16 vCPUs (AMD EPYC, Intel Xeon).", "r²SCAN relaxation of the stack in our DFT code, 10 runs (243 atoms): 191 to 976 s each on 16 vCPUs (AMD EPYC, Intel Xeon)."]}